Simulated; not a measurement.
{"formula": "Y2(CN2)3", "space_group": "R-3c", "property": "Seebeck coefficient against doping and temperature", "of": {"carriers": "electrons"}, "method": {"name": "Boltzmann equation at a constant relaxation time, on HSE06's bands with spin–orbit coupling, as our own script fitted them to its levels and r²SCAN's", "program": "The DFT code and BoltzTraP2 26.3.1", "known_error": "In our only tests with gaps over 1 eV in r²SCAN, on three oxides and TiCoSb, whose gaps reach 2.2 eV, it fell short of all 14 measured coefficients, typically by a third. Our checks add no k-points between the lines that a note describes, so a value can occasionally be off by several times what they show, above all where many bands cross near an edge, as in a supercell."}, "notes": ["Each mass is that of one parabolic band with as many electrons and the same conductivity or Seebeck coefficient.", "The values without an axis are for grains of all orientations side by side.", "While one sign of carrier conducts, the coefficient depends on how the relaxation time changes with energy, and not on its length. The second set of values has scattering in proportion to the density of states, which in doped crystals missed measurements by more, nearly always falling short, and sometimes had the wrong sign.", "Doping only moves the Fermi level in the static crystal's bands, which is crude at 10²¹ per cm³. Phonon drag and polarons are left out, and whether the crystal can be so doped or so heated isn't calculated.", "The remaining notes are on the crystal's structure and ground state.", "The gap in r²SCAN is typically 20 to 30% too narrow, by our tests."], "caution": "Some of these results are doubtful; see the notes after them.", "structure": {"cell": {"a": 6.451, "c": 29.738}, "sites": [["Y", "12c", 0, 0, 0.1635], ["C", "18e", 0.2926, 0, 0.25], ["N", "36f", 0.0065, 0.4143, 0.9553]], "relaxed_in": "r²SCAN", "starting_structure": "a calculated one from the Materials Project"}, "values": {"net_doping_per_cm3": [1e+18, 1e+19, 1e+20, 1e+21], "seebeck_coefficient_microvolt_per_K": {"300 K": [-681, -483, -287, -113], "600 K": [-759, -561, -363, -171], "900 K": [-799, -601, -403, -207]}, "seebeck_coefficient_with_scattering_by_density_of_states_microvolt_per_K": {"300 K": [-634, -436, -242, -79], "600 K": [-723, -524, -327, -142], "900 K": [-781, -582, -385, -196]}, "seebeck_coefficient_by_axis_microvolt_per_K": {"a": {"300 K": [-680, -482, -285, -104], "600 K": [-748, -550, -352, -157], "900 K": [-781, -583, -385, -186]}, "c": {"300 K": [null, null, -289, -121], "600 K": [-768, -570, -372, -181], "900 K": [-812, -614, -416, -221]}}, "conductivity_over_relaxation_time_1e18_per_ohm_m_s": {"300 K": [0.016, 0.16, 1.6, 13], "600 K": [0.012, 0.12, 1.2, 11], "900 K": [0.0096, 0.096, 0.96, 8.8]}, "conductivity_over_relaxation_time_by_axis_1e18_per_ohm_m_s": {"a": {"300 K": [0.012, 0.12, 1.1, 9.1], "600 K": [0.0081, 0.081, 0.8, 7.0], "900 K": [0.0061, 0.061, 0.6, 5.4]}, "c": {"300 K": [null, null, 2.5, 21], "600 K": [0.02, 0.2, 2.0, 18], "900 K": [0.017, 0.17, 1.7, 16]}}, "fermi_level_above_the_conduction_band_bottom_eV": {"300 K": [-0.15, -0.09, -0.02, 0.06], "600 K": [-0.35, -0.23, -0.11, 0.03], "900 K": [-0.57, -0.39, -0.21, -0.02]}, "conductivity_mass_in_electron_masses": {"300 K": [1.7, 1.7, 1.8, 2.2], "600 K": [2.3, 2.3, 2.4, 2.6], "900 K": [2.9, 2.9, 3.0, 3.2]}, "seebeck_mass_in_electron_masses": {"300 K": [4.3, 4.3, 4.3, 4.2], "600 K": [3.9, 3.9, 3.9, 3.7], "900 K": [3.6, 3.6, 3.5, 3.4]}, "highest_power_factor_over_relaxation_time_1e10_W_per_m_K2_s": {"300 K": 18, "600 K": 31, "900 K": 38}, "doping_at_that_power_factor_per_cm3": {"300 K": 5e+20, "600 K": 9e+20, "900 K": 1e+21}, "seebeck_coefficient_at_that_power_factor_microvolt_per_K": {"300 K": -165, "600 K": -180, "900 K": -207}, "gap_of_these_bands_eV": 5.22}, "ground_state": {"method": "r²SCAN", "program": "dft", "energy_above_hull_meV_per_atom": 7, "magnetic_order": "none"}, "notes_on_the_results": {"notes": ["The bands are r²SCAN's, corrected by a fit to HSE06's own levels at 34 k-points. Near the edges the fit misses a point that is left out of it by about 2 meV, on average.", "The bands have a gap of 5.22 eV, against a gap of 4.41 eV in r²SCAN with spin–orbit coupling.", "Within 0.3 eV of their bottom, the conduction bands have minima at a point near k = (0.22, 0, 0.47) (6 valleys). Here k is in the reciprocal axes of the conventional cell. Valleys with a barrier of under 15 meV between them count as one. Where two bands cross, the interpolation can make the crossing look like a valley.", "The sums count the calculated bands' states within 1.2 eV of the band edges, with BoltzTraP2's limit on the Fermi function's argument (fd._FD_XMAX) set to 60. For the second set, our script finds the mean squared velocity at each energy in bins of 0.005 meV, on up to eight randomly shifted k-meshes.", "BoltzTraP2 interpolated the bands from 443 k-points that symmetry leaves distinct, and misses further points near the edges by about 1 meV. The crystal's lattice planes lie up to 9.9 Å apart, so each k-point near a band edge was put on a line of 12 across the zone, at right angles to those planes. As a check, the sums were repeated with lines of half as many, and with a Fourier series that is smoother from one line to the next, each time with other random shifts. That changes the given tables of Seebeck coefficients and conductivities by 5% or less, with a coefficient's size taken as at least 86 μV/K and at most 500. Any that it changes by over 5%, or doesn't give, is null, as is an axis's coefficient wherever its conductivity is. So is any mass or power factor that rests on one, or itself changes by over 10%, or whose best doping isn't settled.", "The highest power factor is sought among the dopings of 10¹⁷ to 10²¹ per cm³ that give the coefficient the carriers' own sign, and leave the Fermi level within 0.5 eV of the gap. At 900 K it is still rising at one of those limits.", "The remaining notes are on the crystal's structure and ground state.", "The crystal lies 7 meV per atom above another structure of this formula, one built by analogy with a form of Tm₂C₃N₆, in space group C2/m."]}, "run_times": {"this_property": ["r²SCAN+SOC single point with band energies, 7 runs (22 atoms, 36 k-points): from 8 s (bands at 4 k-points) to 51 s (bands at 104 k-points) on 16 vCPUs (AMD EPYC), summing to 2.8 min.", "Gaussian-process model of a hybrid's correction to the bands, 3 runs: 2 s each on 4 vCPUs (AMD EPYC), summing to 6 s.", "HSE06+SOC single point with band energies, 2 runs (22 atoms, 16 k-points, light settings): 2.0 min (bands at 12 k-points) and 2.9 min (bands at 18 k-points) on 32 vCPUs (AMD EPYC).", "r²SCAN+SOC single point with band energies, 3 runs (22 atoms, 36 k-points): from 42 s (bands at 80 k-points) to 48 s (bands at 81 k-points) on 16 vCPUs (Intel Xeon), summing to 2.2 min.", "BoltzTraP2, band interpolation and Boltzmann transport, 3 runs (22 atoms, 20 bands): from 25 s (392 irreducible k-points) to 33 s (443 irreducible k-points) on 4 vCPUs (Intel Xeon), summing to 83 s.", "BoltzTraP2, band interpolation and search for valleys (22 atoms, 20 bands, 208 irreducible k-points): 2 s on 4 vCPUs (Intel Xeon).", "Together these used 4.1 vCPU-hours."]}}